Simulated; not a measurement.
{"formula": "MnSO4", "space_group": "Cmcm", "property": "dielectric response", "method": {"name": "r²SCAN+U (U = 1.7 eV on Mn) finite displacements for the vibrations and the Born charges, by forces and Berry phases, and HSE06 perturbation theory for the electronic permittivity, at 0 K, in its magnetic order", "program": "dft", "known_error": "In our tests of this method on magnetic insulators in which HSE06 gave a value, most of them with a U, the electronic permittivity was typically 5% from the measured one (12 crystals, whose mean errors reached 10%), and the static one typically 7% (15, many measured at room temperature, whose mean errors reached 21%)."}, "notes": ["Perturbation theory here doesn't take r²SCAN with spin, so the electronic permittivity is HSE06's, on the same structure.", "The indices and the reflectance, at normal incidence, hold well below the gap and above the vibrations, and the polarisability is by Clausius and Mossotti's relation. A single permittivity is a mean over directions, and the single index and the reflectance follow from the mean electronic permittivity. The principal indices are listed lowest first, and the birefringence is their spread.", "Tensors have x along a and y in the plane of a and b, and a Born tensor is that of the atom at its site's listed position, with a row for each direction of the field. An element's sites are numbered in the structure's order.", "The listed frequencies are harmonic, at Γ and transverse, with each degenerate set given once. Stability away from Γ wasn't calculated.", "The remaining notes are on the crystal's structure and ground state.", "In our tests on oxides of divalent Mn or Ni, the gap in r²SCAN with a U was mostly too narrow, by up to 1.8 eV.", "r²SCAN+U can choose the wrong magnetic order, or give one to a crystal that really has none."], "caution": "The crystal's structure or ground state is in some doubt; see the notes after the results.", "values": {"static_permittivity": 8.36, "electronic_permittivity": 2.73, "ionic_permittivity": 5.64, "refractive_index": 1.65, "principal_refractive_indices": [1.644, 1.652, 1.656], "birefringence": 0.012, "reflectance_below_the_gap": 0.06, "electronic_polarisability_Å3_per_formula_unit": 6.35, "static_permittivity_tensor": [[11.8, 0, 0], [0, 6.2, 0], [0, 0, 7.12]], "electronic_permittivity_tensor": [[2.74, 0, 0], [0, 2.73, 0], [0, 0, 2.7]], "born_charges_e": [{"site": "Mn", "mean": 2.56, "tensor": [[2.52, 0, 0], [0, 2.63, -0.33], [0, 0.37, 2.55]]}, {"site": "S", "mean": 3.83, "tensor": [[4.16, 0, 0], [0, 3.81, 0], [0, 0, 3.51]]}, {"site": "O1", "mean": -1.5, "tensor": [[-0.96, 0, 0], [0, -1.82, -0.71], [0, -0.77, -1.71]]}, {"site": "O2", "mean": -1.7, "tensor": [[-2.38, -0.83, 0], [-0.87, -1.4, 0], [0, 0, -1.31]]}], "infrared_active_frequencies_cm-1": [98, 129, 161, 185, 220, 279, 293, 455, 587, 589, 647, 979, 1010, 1117, 1168], "permittivity_that_each_adds": [1.1, 0.38, 0.56, 1.61, 0.58, 0.29, 0.33, 0.04, 0.03, 0.05, 0.07, 0.04, 0.27, 0.16, 0.13], "other_optical_frequencies_cm-1": [102, 130, 142, 174, 189, 199, 240, 297, 438, 464, 473, 591, 593, 662, 984, 996, 1110, 1239], "highest_polar_longitudinal_frequency_cm-1": 1257}, "structure": {"cell": {"a": 5.285, "b": 8.078, "c": 6.826}, "sites": [["Mn", "4a", 0, 0, 0], ["S", "4c", 0, 0.3536, 0.25], ["O", "8f", 0, 0.2544, 0.0709], ["O", "8g", 0.2302, 0.4622, 0.25]], "relaxed_in": "r²SCAN+U (U = 1.7 eV on Mn)", "starting_structure": "a measured one from the Crystallography Open Database"}, "ground_state": {"method": "r²SCAN+U", "program": "dft", "energy_above_hull_meV_per_atom": 0, "magnetic_order": "antiferromagnetic"}, "notes_on_the_results": {"notes": ["Of the 5.64 that the ions add to the mean permittivity, 1.61 comes from the vibration at 185 cm⁻¹ (kinetic energy 50% O and 46% Mn), 1.10 from that at 98 cm⁻¹ (82% O and 16% Mn) and 0.58 from that at 220 cm⁻¹ (84% Mn and 14% O). The polar vibrations' mean frequency, weighted by what each adds and taken over inverse squares, is 158 cm⁻¹.", "The lowest optical vibration's kinetic energy is 82% O and 16% Mn, and the highest one's 56% O and 44% S.", "The structure's symmetry forbids piezoelectricity.", "For comparison, the crystal was relaxed again and calculated wholly in PBEsol, with a U of 3.9 eV on Mn. Its volume there is 0.6% larger. That gives a mean electronic permittivity of 2.96 and a static one of 9.18, with the lowest vibration at 91 cm⁻¹. That relaxation, and any run in PBEsol with phonons or Berry phases, count in this record's times, but not in its values.", "The remaining notes are on the crystal's structure and ground state.", "In rougher runs, whose k-points may differ, another magnetic order has nearly the lowest one's energy, and a gap in r²SCAN+U that is about 0.6 eV narrower."]}, "run_times": {"this_property": ["r²SCAN+U finite-difference Γ-point phonons with their ground state (12 atoms, 60 k-points, spin-polarised): 2.8 min on 16 vCPUs (AMD EPYC).", "r²SCAN+U single point with Berry-phase polarisation, 6 runs (12 atoms, 100 k-points, spin-polarised): 37 to 58 s each on 4 vCPUs (AMD EPYC), summing to 5.2 min.", "r²SCAN+U single point with Berry-phase polarisation, 8 runs (12 atoms, 100 k-points, spin-polarised): 24 to 40 s each on 16 vCPUs (AMD EPYC), summing to 4.2 min.", "HSE06 single point (12 atoms, 3×3×3 k-mesh, spin-polarised): 15 s on 16 vCPUs (AMD EPYC).", "HSE06 DFPT permittivity and Born charges with their ground state (12 atoms, 3×3×3 k-mesh, spin-polarised): 4.2 min on 16 vCPUs (AMD EPYC).", "PBEsol+U single point, 2 runs (12 atoms, spin-polarised): 11 s (60 k-points) and 25 s (288 k-points) on 4 vCPUs (Intel Xeon Platinum 8488C).", "PBEsol+U relaxation (12 atoms, 60 k-points, spin-polarised, 6 steps): 9 s on 4 vCPUs (AMD EPYC 9R45).", "PBEsol+U single point with band energies, 2 runs (12 atoms, 288 k-points, spin-polarised): 25 s (bands at 48 k-points) and 35 s (bands at 125 k-points) on 4 vCPUs (Intel Xeon 6975P-C).", "PBEsol+U DFPT Γ-point phonons, permittivity and Born charges with their ground state (12 atoms, 60 k-points, spin-polarised): 1.9 min on 16 vCPUs (AMD EPYC).", "Together these used 4.0 vCPU-hours."]}}